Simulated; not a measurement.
{"formula": "PtN2", "space_group": "Pa-3", "property": "Seebeck coefficient against doping and temperature", "of": {"carriers": "holes"}, "method": {"name": "Boltzmann equation at a constant relaxation time, on HSE06's bands with spin–orbit coupling, as our own script fitted them to its levels and r²SCAN's", "program": "The DFT code and BoltzTraP2 26.3.1"}, "notes": ["BoltzTraP2 interpolated the bands from 427 k-points that symmetry leaves distinct, and misses further points near the edges by about 3 meV.", "Each mass is that of one parabolic band with as many holes and the same conductivity or Seebeck coefficient.", "While one sign of carrier conducts, the coefficient depends on how the relaxation time changes with energy, and not on its length. The second set of values has scattering in proportion to the density of states, which in doped crystals missed measurements by more, nearly always falling short, and sometimes had the wrong sign.", "Doping only moves the Fermi level in the static crystal's bands, which is crude at 10²¹ per cm³. Phonon drag and polarons are left out, and whether the crystal can be so doped or so heated isn't calculated.", "The remaining notes are on the crystal's structure and ground state.", "The gap in r²SCAN is typically 20 to 30% too narrow, by our tests."], "caution": "Some of these results are doubtful; see the notes after them.", "structure": {"cell": {"a": 4.82}, "sites": [["Pt", "4a", 0, 0, 0], ["N", "8c", 0.4151, 0.4151, 0.4151]], "relaxed_in": "r²SCAN", "starting_structure": "a calculated one from the Open Quantum Materials Database"}, "values": {"net_doping_per_cm3": [1e+18, 1e+19, 1e+20, 1e+21], "seebeck_coefficient_microvolt_per_K": {"300 K": [533, 336, 157, 61], "600 K": [645, 448, 259, 110], "900 K": [713, 515, 321, 149]}, "seebeck_coefficient_with_scattering_by_density_of_states_microvolt_per_K": {"300 K": [482, 284, 103, 35], "600 K": [572, 374, 186, 63], "900 K": [633, 436, 244, 89]}, "conductivity_over_relaxation_time_1e18_per_ohm_m_s": {"300 K": [0.074, 0.74, 7.2, 71], "600 K": [0.071, 0.71, 7.0, 69], "900 K": [0.069, 0.69, 6.9, 67]}, "fermi_level_below_the_valence_band_top_eV": {"300 K": [-0.1, -0.04, 0.04, 0.22], "600 K": [-0.25, -0.13, 0.0, 0.2], "900 K": [-0.43, -0.25, -0.07, 0.18]}, "conductivity_mass_in_electron_masses": {"300 K": [0.38, 0.38, 0.39, 0.4], "600 K": [0.4, 0.4, 0.4, 0.41], "900 K": [0.41, 0.41, 0.41, 0.42]}, "seebeck_mass_in_electron_masses": {"300 K": [1.4, 1.4, 1.4, 2.1], "600 K": [1.6, 1.6, 1.7, 2.0], "900 K": [1.8, 1.8, 1.9, 2.0]}, "highest_power_factor_over_relaxation_time_1e10_W_per_m_K2_s": {"300 K": 27, "600 K": 83, "900 K": 150}, "doping_at_that_power_factor_per_cm3": {"300 K": 7e+20, "600 K": 9e+20, "900 K": 1e+21}, "seebeck_coefficient_at_that_power_factor_microvolt_per_K": {"300 K": 73, "600 K": 114, "900 K": 149}, "with_a_coefficient_of_at_least_100_microvolt_per_K": {"highest_power_factor_over_relaxation_time_1e10_W_per_m_K2_s": {"300 K": 22}, "doping_at_that_power_factor_per_cm3": {"300 K": 3e+20}, "seebeck_coefficient_at_that_power_factor_microvolt_per_K": {"300 K": 101}}, "gap_of_these_bands_eV": 2.44}, "ground_state": {"method": "r²SCAN", "program": "dft", "energy_above_hull_meV_per_atom": 359, "magnetic_order": "none"}, "notes_on_the_results": {"notes": ["The bands are r²SCAN's, corrected by a fit to HSE06's own levels at 39 k-points. Near the edges the fit misses a point that is left out of it by about 5 meV, on average.", "The bands have a gap of 2.44 eV, against a gap of 1.64 eV in r²SCAN with spin–orbit coupling.", "Within 0.3 eV of their top, the valence bands have maxima at M (3 valleys, shared by 2 bands) and at M (3 valleys, shared by 2 bands, 0.14 eV lower). Valleys with a barrier of under 15 meV between them count as one.", "The highest power factor is sought among the dopings of 10¹⁷ to 10²¹ per cm³ that give the coefficient the carriers' own sign, and leave the Fermi level within 0.5 eV of the gap. At 900 K it is still rising at one of those limits. At 300 K its coefficient is under 100 μV/K in size, so the carriers' own conduction of heat would leave a poor thermoelectric.", "The remaining notes are on the crystal's structure and ground state.", "Learned potentials relaxed some other structures of this formula and put them higher, and DFT didn't calculate them, so one may still be lower."], "on_the_method": {"known_error": "In our only tests with gaps over 1 eV in r²SCAN, on three oxides and TiCoSb, whose gaps reach 2.2 eV, it fell short of all 14 measured coefficients, typically by a third."}}, "run_times": {"this_property": ["r²SCAN+SOC single point with band energies, 7 runs (12 atoms, 5×5×5 k-mesh): from 8 s (bands at 35 k-points) to 18 s (bands at 89 k-points) on 16 vCPUs (AMD EPYC), summing to 93 s.", "r²SCAN+SOC single point with band energies, 3 runs (12 atoms, 5×5×5 k-mesh): from 8 s (bands at 6 k-points) to 11 s (bands at 5 k-points) on 4 vCPUs (AMD EPYC), summing to 29 s.", "Gaussian-process model of a hybrid's correction to the bands, 3 runs: 1 to 2 s each on 4 vCPUs (AMD EPYC), summing to 5 s.", "HSE06+SOC single point with band energies, 2 runs (12 atoms, 32 k-points, light settings): 54 s (bands at 15 k-points) and 65 s (bands at 18 k-points) on 16 vCPUs (AMD EPYC).", "BoltzTraP2, band interpolation and Boltzmann transport (12 atoms, 13 bands, 427 irreducible k-points): 6 s on 4 vCPUs (AMD EPYC).", "BoltzTraP2, band interpolation and search for valleys (12 atoms, 13 bands, 427 irreducible k-points): 3 s on 4 vCPUs (AMD EPYC).", "Together these used 59 vCPU-minutes."]}}